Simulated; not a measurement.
{"formula": "HfB2", "space_group": "P6/mmm", "property": "dilute substitutional solute", "of": {"solute": "Si"}, "method": {"name": "r²SCAN supercell, relaxed in a fixed cell and corrected for its strain", "program": "dft", "known_error": "In pure non-magnetic metals, plain r²SCAN missed 22 measured heats of solution by 0.13 eV on average and up to 0.5, 32 changes of volume by 0.6 Å³ and up to 3.8, with transition metals' the worst, and 18 bindings with a vacancy by 0.07 eV and up to 0.2, and all three heats at saturation were 0.3 to 0.7 eV too high; no compound was checked."}, "notes": ["One atom of Si took the place of one of B or Hf in a supercell of 81 atoms that repeats every 9.4 Å, and the atoms were relaxed in the fixed cell. Each of two unlike sites was calculated.", "The values leave out spin–orbit coupling."], "caution": "Some of these results are doubtful; see the notes after them.", "structure": {"cell": {"a": 3.136, "c": 3.479}, "sites": [["Hf", "1a", 0, 0, 0], ["B", "2d", "1/3", "2/3", 0.5]], "relaxed_in": "r²SCAN", "starting_structure": "a measured one from the Crystallography Open Database"}, "values": {"replaces": "B", "heat_of_solution_from_its_element_eV": 1.21, "chemical_potential_of_the_replaced_atom_for_that_heat_from_its_element_eV": -1.6, "heat_of_solution_at_saturation_eV": 2.07, "change_of_volume_Å3_per_solute_atom": 8.7}, "ground_state": {"method": "r²SCAN", "program": "dft", "energy_above_hull_meV_per_atom": 0, "magnetic_order": "none"}, "notes_on_the_results": {"notes": ["Its heat of solution on B is 1.21 eV, counted from Si (space group Fd-3m). That is for the growth of the host that favours the solute most, with a chemical potential, counted from the element at 0 K, of −1.60 eV for B, in equilibrium with elemental Hf. The heat would be 3.43 eV on Hf, in the growth that favours each. So those differences needn't be site preferences. The Si prefers the site of B to that of Hf by 5.43 eV where the host is grown poorest in B, and the site of B to that of Hf by 0.61 eV where it is poorest in Hf. At saturation the heat on B is 2.07 eV, with chemical potentials, counted from the elements at 0 K, of 0.00 eV for Si and −0.75 eV for B, in equilibrium with elemental Si and solid HfSi from the Materials Project. The higher the heat at saturation, the less dissolves.", "With the Si on B, relaxing moves the nearest atoms: 3 B by 0.14 Å outwards. The Si stays on the site, and as nearest neighbours has 3 B at 1.95 Å. By the cell's stress and the host's bulk modulus, each atom of Si would swell the crystal by 8.7 Å³, or 88% of a mean atom's volume. For the fixed cell's strain, 0.05 eV has been taken off its energy there. For a large misfit, larger cells changed the heats by up to 0.2 eV in our three tests, and may change them by more. This state has no moments, and no run started with one on the solute.", "On Hf the Si would change the volume by −1.8 Å³, and has 12 B at 2.51 Å.", "No site between the atoms was calculated. Each cell was relaxed again after the Si had been pushed 0.3 Å off its place, so that no symmetry could hold it. That gained no more than 0.02 eV. A lower form may still have been missed. Zero-point motion and the entropy of vibrations are left out."]}, "run_times": {"this_property": ["Choice of a supercell: 2 s on 16 vCPUs (Intel Xeon).", "r²SCAN single point (3 atoms, 18×18×18 k-mesh): 6 s on 4 vCPUs (Intel Xeon 6975P-C).", "r²SCAN single point, 2 runs (3 atoms, 18×18×18 k-mesh): 10 s each on 4 vCPUs (AMD EPYC).", "r²SCAN single point, 2 runs (81 atoms, 6×6×6 k-mesh): 59 s to 2.0 min each on 16 vCPUs.", "r²SCAN relaxation in a fixed cell, 6 runs (81 atoms, 3×3×3 k-mesh): from 20 s to 1.7 min (both of those: 4 steps) on 16 vCPUs (AMD EPYC), summing to 5.5 min.", "Together these used 2.3 vCPU-hours.", "Its runs, timed or not, include those on the perfect crystal, but not any shared ones behind its elements' energies and its competing phases."]}}